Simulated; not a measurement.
{"formula": "AgF", "space_group": "Fm-3m", "property": "the optical frequencies, with the atoms that move in each", "method": {"name": "lattice dynamics at Γ, starting from the crystal as relaxed in revPBE+D3", "program": "our DFT code", "run_in": "revPBE+D3", "as_run": ["Our DFT code calculated the vibrations at Γ by perturbation theory in revPBE+D3, for the relaxed crystal."], "in_general": "The harmonic frequencies at the zone centre of the primitive cell are calculated in the ground state's own method and magnetic order, for a metal or an insulator. They leave out the longitudinal shift, anharmonicity and the rest of the zone, so they can't show that a crystal is stable. Against 15 or more crystals' measurements, r²SCAN's and HSE06's highest frequency was typically 2 or 3% off, more if soft. Our DFT code gives the force constants, or VASP the forces on displaced atoms, from which our own scripts take them. The scripts impose the crystal's symmetry and the acoustic sum rule, and find the modes."}, "notes": ["Our DFT code calculated the vibrations at Γ by perturbation theory in revPBE+D3, for the relaxed crystal."], "structure": {"cell": {"a": 4.992}, "sites": [["Ag", "4a", 0, 0, 0], ["F", "4b", 0.5, 0.5, 0.5]], "relaxed_in": "revPBE+D3", "starting_structure": "a measured one from the Crystallography Open Database"}, "values": {"lowest_optical_vibration_at_Γ_in_cm⁻¹": 178, "highest_vibration_at_Γ_without_the_longitudinal_shift_in_cm⁻¹": 178}, "notes_on_the_results": {"notes": ["Optical vibrations at Γ in cm⁻¹: 178 (×3). Its kinetic energy is 85% F and 15% Ag.", "Each element's frequency in cm⁻¹, if one of its atoms moved in every primitive cell, all in step, with the other atoms held, as a root mean square over sites and directions: Ag 69 and F 164. That leaves out the forces between an atom and its own copies, the nearest 3.5 Å away, so an atom that moved alone could be far faster. The root mean square of all the frequencies at Γ, with the three acoustic ones as zero, is 126 cm⁻¹."]}, "run_times": {"this_calculation": ["Our DFT code, revPBE+D3 DFPT Γ-point phonons with their ground state (2 atoms, 19×19×19 k-mesh): 23 s on 4 vCPUs (Intel Xeon)."]}}